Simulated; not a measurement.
{"formula": "EuHfSi2O7", "space_group": "C2", "property": "magnetic ground state among collinear orders", "method": {"name": "r²SCAN", "program": "dft", "known_error": "On compounds whose moments are Eu's in our tests, it told rightly whether a magnet has a net moment or is an antiferromagnet in 40 of 65, gave a net moment to 25 of the 51 antiferromagnets, and gave moments to all 6 that have no magnetic order. Its competing phases and elements may have used any of our builds. Put on one zero, their energies agreed within 0.13 meV per atom in nine of ten, but about one magnetic run in fifty ended in another state."}, "notes": ["The moments are spins alone, and a site's is that within a sphere whose radius is about 0.4 of its atom's shortest bond.", "The values with spin–orbit coupling rest on a further run, with no atom moved and the spins started along c. All the others leave it out.", "r²SCAN can make the volume of a compound of divalent Eu 5% too small.", "r²SCAN puts europium's filled 4f states too high, so the real gap may be much wider than r²SCAN's.", "With spin–orbit coupling a gap in r²SCAN is usually too narrow, so it needn't be nearer the real one than the gap without."], "caution": "Some of these results are doubtful; see the notes after them.", "structure": {"cell": {"a": 7.002, "b": 8.703, "c": 4.682, "beta": 100.27}, "sites": [["Eu", "2a", 0, 0, 0], ["Hf", "2a", 0, 0.5998, 0], ["Si", "4c", 0.2098, 0.2755, 0.4249], ["O", "2b", 0, 0.2112, 0.5], ["O", "4c", 0.1352, 0.7802, 0.2765], ["O", "4c", 0.1756, 0.4364, 0.2453], ["O", "4c", 0.2223, 0.6424, 0.78]], "relaxed_in": "r²SCAN", "starting_structure": "a calculated one from the Open Quantum Materials Database"}, "values": {"magnetic_order": "ferromagnetic", "kind_of_order_is_decided_in_this_method": false, "net_moment_μB_per_formula_unit": 7.0, "magnetisation_T": 0.58, "site_moments_μB": {"Eu": 6.67}, "with_spin_orbit": {"sizes_of_spin_moments_μB": {"Eu": 6.64}, "net_spin_moment_μB_per_formula_unit": 6.98}, "without_it_on_the_same_k_points": {"sizes_of_spin_moments_μB": {"Eu": 6.67}, "net_spin_moment_μB_per_formula_unit": 7.0}, "list_of_orders": [{"order": "parallel spins", "energy_meV_per_magnetic_atom": 0}, {"order": "spins opposed in none of the Eu–Eu pairs at 4.68 Å and half at 5.58 Å", "energy_meV_per_magnetic_atom": 0.3}, {"order": "spins opposed in none of the Eu–Eu pairs at 4.68 Å and all at 5.58 Å", "energy_meV_per_magnetic_atom": 0.6}, {"order": "spins opposed in all of the Eu–Eu pairs at 4.68 Å and none at 5.58 Å", "energy_meV_per_magnetic_atom": 0.6}]}, "ground_state": {"method": "r²SCAN", "program": "dft", "energy_above_hull_meV_per_atom": 17}, "notes_on_the_results": {"notes": ["By their coarse meshes of k-points, the list's energies can be several meV off.", "The lowest orders that were compared lie within 1 meV per magnetic atom of each other, so in this method the crystal would order only below about 10 K, if at all, unless other pairs of spins couple more strongly.", "The magnetic order is undecided, since the lowest states are too close to rank with confidence. One of them has opposed spins and no net moment, and the values are for another.", "This is the lowest state found from six collinear starts. The list's distances and energies, per Eu, are from rougher runs with fewer k-points, on the structure relaxed from parallel spins. With the full k-points, and relaxed only where that promised a gain, the best other state lies 0.3 meV per Eu higher. The gap depends on the order: in r²SCAN and on the same k-points, another state, with opposed spins and no net moment, has a gap that is 0.09 eV wider. The list leaves out further states, from +0.7 up."]}}